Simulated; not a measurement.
{"formula": "Sr2NF", "space_group": "Fd-3m", "property": "point defect", "of": {"defect": "F vacancy"}, "method": {"name": "HSE06 supercell at one k-point, with the atoms held where r²SCAN left them after a search in PBEsol, and corrected for its size", "program": "VASP 6.6.1, with our DFT code for the band gap and the permittivities, and pydefect 0.10.1 for the correction", "known_error": "Seven anion vacancies' levels were 0.5 eV from measured ones on average."}, "notes": ["Charges from +1 to −1 were calculated, in a supercell of 64 atoms whose images lie 10.6 Å apart. There, at one mean-value k-point, away from Γ, VASP relaxed six defect structures with PBEsol, and then, with r²SCAN, the best at each charge that the defect held. A relaxation stops, often at its first step in the second functional, once it is predicted to gain under 4 meV more in the first or 8 meV in the second, and that gain is counted. One that runs out of steps may have up to 50 meV left. The size correction (after Kumagai and Oba) uses a static permittivity of 21.", "The remaining notes are on the crystal's structure and ground state.", "The gap in r²SCAN is typically 20 to 30% too narrow, by our tests."], "caution": "Some of these results are doubtful; see the notes after them.", "structure": {"origin_choice": 2, "cell": {"a": 10.644}, "sites": [["Sr", "32e", 0.2411, 0.2411, 0.2411], ["N", "16c", 0, 0, 0], ["F", "16d", 0.5, 0.5, 0.5]], "relaxed_in": "r²SCAN", "starting_structure": "a calculated one from the Open Quantum Materials Database"}, "values": {"host_band_gap_eV": 2.45, "stable_charges": [1, 0, -1], "transition_levels": [{"charges": "+1/0", "above_valence_band_eV": 0.9, "below_conduction_band_eV": 1.55}, {"charges": "0/-1", "above_valence_band_eV": 1.97, "below_conduction_band_eV": 0.47}]}, "ground_state": {"method": "r²SCAN", "program": "our DFT code", "energy_above_hull_meV_per_atom": 0, "magnetic_order": "none"}, "notes_on_the_results": {"notes": ["VASP then ran HSE06 on three of the defect's structures and on the perfect cell, with the atoms held. Those are the states that were stable in r²SCAN or might become so, and the hybrid hasn't tested any other charge. The valence-band top is the perfect cell's highest level, moved by r²SCAN's step from its k-point to the true top, and the gap of 2.4 eV is HSE06's by our DFT code.", "As the Fermi level rises through the gap, the defect's charge goes from +1 to 0, then −1. (+1/0) lies 0.90 eV above the valence-band top and 1.55 eV below the conduction-band bottom. (0/−1) lies 1.97 eV above the valence-band top and 0.47 eV below the conduction-band bottom.", "Counting from the valence-band top, the study from r²SCAN's energies, in the same gap, has (+1/0) at 0.99 eV; (0/−1) at 2.09 eV.", "At a charge of +1, its 6 nearest Sr (at first 2.76 Å away) move about 0.1 Å outwards. At a charge of 0, with one unpaired electron, its 6 nearest Sr (at first 2.76 Å away) move about 0.05 Å outwards. At a charge of −1, its 6 nearest Sr (at first 2.76 Å away) move by under 0.05 Å on average.", "HSE06 often makes so wide a gap too narrow, by a few tenths of an eV or, in the widest, by over 2 eV, so levels may lie further from one edge or both than is given, and one just inside the true gap may be missed.", "Another form of this crystal is 2 meV per atom lower, so this one may be unstable to a distortion that this supercell can't hold."]}, "run_times": {"this_property": ["Our DFT code, r²SCAN single point (16 atoms, 3×3×3 k-mesh): 6 s on 4 vCPUs (AMD EPYC).", "Our DFT code, HSE06 single point with band energies (16 atoms, 3×3×3 k-mesh, bands at 2 k-points): 37 s on 16 vCPUs (AMD EPYC).", "Our DFT code, r²SCAN single point with band energies (16 atoms, 4×4×4 k-mesh, bands at 4 k-points): 9 s on 4 vCPUs (AMD EPYC).", "Our DFT code, r²SCAN DFPT Γ-point phonons, permittivity and Born charges with their ground state (16 atoms, 4×4×4 k-mesh, further k-points of its own for the field's response): 23 s on 16 vCPUs (AMD EPYC).", "pydefect, finite-size charge corrections, 7 runs: 2 to 3 s each on 4 vCPUs, summing to 19 s.", "Its runs, timed or not, include those on the perfect crystal, and the semilocal search for the defect's structures."]}}